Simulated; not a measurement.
{"formula": "Ag2Al5", "space_group": "R-3m", "property": "optical response and colour of a metal", "method": {"name": "r²SCAN", "program": "dft", "known_error": "In our tests on 21 metals, its reflectance near 633 nm missed the measured one by 4 percentage points in the median, but by 19 to 28 in copper, TiN and AuAl₂, and in an earlier test by 38 in VN."}, "notes": ["The spectrum is that of independent particles, without local fields or spin–orbit coupling. The free electrons' damping isn't calculated, but taken as 0.1 eV. The transitions between bands are smeared by 0.1 eV, and their lifetimes, which would smooth peaks and dips, are left out.", "A reflectance is a flat surface's at normal incidence, and the colour is that of its mirror reflection in daylight. They and ε are means over polarisations. The film is free-standing and has that mean ε, and the sunlight is AM1.5G. The sphere is far smaller than the wavelength, and a value for a range is a mean over photon energy. The dip is the lowest clear local minimum from 390 to 750 nm, and its place is only rough.", "r²SCAN puts the filled d bands of Ag too high, so any transitions from them begin too low, in a true metal by some tenths of an eV.", "The lowest plasmon is taken as the first energy at which ε₁ rises through zero with an ε₂ under 2, or under 5 if that zero is sharp. The strongest peak of energy loss can lie far higher. Over 8 eV ε₁ often grazes zero, so the plasmon can be many eV wide, and another zero could have counted. Its energy hasn't been tested against measurement."], "structure": {"cell": {"a": 2.901, "c": 46.973}, "sites": [["Ag", "6c", 0, 0, 0.4286], ["Al", "3a", 0, 0, 0], ["Al", "6c", 0, 0, 0.1428], ["Al", "6c", 0, 0, 0.2858]], "relaxed_in": "r²SCAN", "starting_structure": "a calculated one from the Alexandria database"}, "values": {"unscreened_plasma_energy_of_free_electrons_eV": 7.96, "least_unscreened_plasma_energy_over_polarisations_eV": 7.55, "polarisation_of_plasmon_and_onset": "none, as they are those of the mean ε", "lowest_plasmon_eV": 14.61, "interband_onset_eV": null, "reflectance_percent": {"450 nm": 82, "550 nm": 78, "633 nm": 81, "650 nm": 81}, "permittivity_at_633_nm": {"ε1": -31, "ε2": 26}, "dip_in_reflectance": {"wavelength_nm": 530, "reflectance_percent": 78}, "interband_ε2": {"0.5 eV": 177, "0.75 eV": 123, "1 eV": 71, "1.25 eV": 42, "1.5 eV": 31, "2 eV": 24, "3 eV": 11, "5 eV": 2.5}, "plasmonic_quality_−ε1/ε2_at_633_nm": 1.2, "colour_CIELAB": {"L*": 91, "a*": 2, "b*": -2, "C*": 3}, "sunlight_absorbed_by_an_opaque_piece_percent": 17, "daylight_through_a_10_nm_film_percent": 12, "width_of_hyperbolic_range_eV": 0.0, "absorption_of_a_small_sphere_in_water_um2_per_um3": {"400 to 700 nm": 6.4, "700 to 1350 nm": 1.6}, "mean_interband_ε2_from_800_to_2500_nm": 82}, "ground_state": {"method": "r²SCAN", "program": "dft", "energy_above_hull_meV_per_atom": 13, "magnetic_order": "none"}, "notes_on_the_results": {"notes": ["The free electrons' plasma energy is 7.96 eV (8.2 across c and 7.5 along c). With the transitions between bands, the lowest plasmon lies at 14.61 eV, where the mean ε₁ rises through zero and ε₂, with the free electrons' part, is 0.63.", "The mean ε₂ of the transitions between bands is already over 1 at 0.3 eV, the lowest energy that is looked at, so no onset is given. A clear window, in which it stays under 1 just above the plasmon, is looked for only where the plasmon lies under 5 eV.", "At 633 nm, depending on the polarisation, it reflects 83% across c and 76% along c, a contrast of 8 points by the unrounded values.", "The absorption of a small sphere of it in water has no strong, clear peak between 0.5 and 5 eV, but rises to 83 μm² per μm³ by 5 eV. The sphere's plasmon needs ε₁ near −3.5 and a small ε₂."]}, "run_times": {"this_property": ["r²SCAN single point with independent-particle optics (7 atoms, 625 k-points, 64 bands, k·p interpolation between the k-points): 60 s on 4 vCPUs (AMD EPYC)."]}}